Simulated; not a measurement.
{"formula": "ZnSeO3", "space_group": "P2_1/c", "property": "orbital make-up of the electronic states", "method": {"name": "r²SCAN, with Löwdin's projections of the states", "program": "our DFT code", "known_error": "In our tests on 61 crystals, our DFT code and VASP agreed within 0.05 eV on a centre and 1 point on a share nine times in ten, but another choice of orbitals often changes a share by 10 to 60% of itself, and typically moves a centre by 0.1 eV, or by 0.3 for an early metal's d and 0.7 for a metal's p."}, "notes": ["Our DFT code projects the states on free atoms' orbitals, made orthogonal by Löwdin's method, and our own script averages over energy, so counts and shares are approximate.", "A shell's centre is the mean energy of the middle 80% of its filled states, over all its element's atoms, and its marks are the means around their 10% and 90% points. Its count includes its share of the bonds, so a formally empty shell has one too.", "What a shell has below the lowest energy that is counted, as in the 2s bands of N, O and F, is left out, so its count can be short.", "In our tests against measurement (in arXiv:1505.05245 and arXiv:2007.11150), r²SCAN put the d states of Zn and Cd 1.6 to 3.2 eV too high.", "Energies are from the valence-band top, and states are counted down to −12 eV, or −17 for Zn 3d. A shell may have gaps between its marks, so its centre is a mean and needn't be a level. Weight in a distant band can pull a mark far out, and the centre too.", "The shares of the highest filled and the lowest empty state are means over any states that are degenerate with them. Those within 0.3 eV can differ, since a flatter band nearby can outweigh that state.", "The rest of the states lies in shells that aren't named, such as most elements' outer s, or in no orbital, as between the atoms. At the lowest empty state it is so large that the named shells are a poor description. Most metals' empty p shells aren't projected on, so their neighbours' counts and shares take in part of that weight.", "These states are calculated without spin–orbit coupling, which would split Se 4p.", "The remaining notes are on the crystal's structure and ground state.", "The gap in r²SCAN is typically 20 to 30% too narrow, by our tests."], "caution": "The crystal's structure or ground state is in some doubt; see the notes after the results.", "structure": {"cell": {"a": 5.157, "b": 9.843, "c": 5.875, "beta": 107.19}, "sites": [["Zn", "4e", 0.2222, 0.1845, 0.3388], ["Se", "4e", 0.2943, 0.604, 0.6379], ["O", "4e", 0.0128, 0.7031, 0.5219], ["O", "4e", 0.2048, 0.5139, 0.8459], ["O", "4e", 0.4809, 0.2195, 0.6885]], "relaxed_in": "r²SCAN", "starting_structure": "a guess, made by putting other elements into another crystal's structure, and relaxing or resizing it with learned potentials"}, "values": {"filled_shells": {"Zn 3d": {"electrons_per_atom": 9.9, "centre_eV": -4.26, "lower_mark_eV": -5.6, "upper_mark_eV": -2.3}, "Se 4p": {"electrons_per_atom": 2.1, "centre_eV": -4.87, "lower_mark_eV": -6.7, "upper_mark_eV": -1.2}, "O 2p": {"electrons_per_atom": 5.0, "centre_eV": -2.91, "lower_mark_eV": -6.7, "upper_mark_eV": -0.6}}, "shares_within_0.3_eV_of_the_valence_band_top_percent": {"O 2p": 72, "Se 4p": 9, "Zn 3d": 8, "the rest": 11}, "shares_within_0.3_eV_of_the_conduction_band_bottom_percent": {"Se 4p": 42, "O 2p": 21, "the rest": 37}, "shares_of_the_highest_filled_state_percent": {"O 2p": 71, "Zn 3d": 11, "Se 4p": 7, "the rest": 10}, "shares_of_the_lowest_empty_state_percent": {"Se 4p": 42, "O 2p": 18, "the rest": 40}}, "ground_state": {"method": "r²SCAN", "program": "our DFT code", "energy_above_hull_meV_per_atom": 17, "magnetic_order": "none"}, "notes_on_the_results": {"notes": ["The remaining notes are on the crystal's structure and ground state.", "The crystal's relaxation moved far from the starting structure.", "The crystal lies 17 meV per atom above another structure of this formula, a measured one (COD 9017370) in space group Pbca."]}, "run_times": {"this_property": ["Our DFT code, r²SCAN single point with density of states (20 atoms, 75 k-points, 660-point k-mesh for the density of states): 38 s on 16 vCPUs (AMD EPYC)."]}}